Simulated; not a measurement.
{"formula": "RbAg2PSe4", "space_group": "I-42m", "property": "Bader charges", "method": {"name": "r²SCAN+rVV10, with Bader's analysis of the density", "program": "our DFT code", "known_error": "In our tests on over 100 crystals, our DFT code's and VASP's mean charges of an element differed by 0.01 e in the median, and by about 0.3 e at most, in perchlorates, where our DFT code's match a calculation with all the electrons."}, "notes": ["A Bader charge is not an oxidation state: in a salt it's usually smaller, and in an alloy it also counts how the atoms share the space.", "Our own script averages the atoms' charges, and gives any maximum of the density on a bond between two like atoms of a non-metal or metalloid to those atoms.", "The remaining notes are on the crystal's structure and ground state.", "r²SCAN+rVV10 puts Cu's and Ag's filled d levels too high, so such a compound's gap is typically 0.6 to 1.1 eV too narrow, and can close."], "values": {"mean_charges_e": {"Rb": 0.8, "Ag": 0.35, "P": 0.55, "Se": -0.51}, "mean_basin_volumes_Å3": {"Rb": 25.4, "Ag": 23.8, "P": 14.9, "Se": 30.1}}, "structure": {"cell": {"a": 6.987, "c": 8.528}, "sites": [["Rb", "2a", 0, 0, 0], ["Ag", "4d", 0, 0.5, 0.25], ["P", "2b", 0, 0, 0.5], ["Se", "8i", 0.186, 0.186, 0.3546]], "relaxed_in": "r²SCAN+rVV10", "starting_structure": "a calculated one, made by putting other elements into a structure from the Materials Project or the Crystallography Open Database and relaxing it with the learned potential PET-OMat"}, "ground_state": {"method": "r²SCAN+rVV10", "program": "our DFT code", "energy_above_hull_meV_per_atom": 14, "magnetic_order": "none"}, "run_times": {"this_property": ["Our DFT code, r²SCAN+rVV10 single point with Bader charges (8 atoms, 192 k-points): 39 s on 4 vCPUs (Intel Xeon)."]}}